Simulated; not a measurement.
{"formula": "WMo", "space_group": "P-1", "property": "relaxed structure and formation energy", "method": {"name": "r²SCAN", "program": "dft", "known_error": "On alloys and other crystals with few anions or none in our tests, it missed measured formation enthalpies by 0.05 eV per atom and volumes by 1.5% on average. Its competing phases and elements may have used any of our builds. Put on one zero, their energies agreed within 0.13 meV per atom in nine of ten, but about one magnetic run in fifty ended in another state."}, "notes": ["A learned potential took the relaxation's first steps, and DFT finished it. No distortion of lower symmetry was looked for, except any that an order of spins or orbitals brings, so the crystal may be unstable against one.", "The values with spin–orbit coupling rest on a further run, with no atom moved. All the others leave it out.", "The hull is built from a list of measured and predicted phases of these elements, in the same method. Most of those were relaxed by a learned potential and then loosely by DFT, which in a few left the potential's cell as it was.", "In our tests the cohesive energies of 22 transition metals missed by 0.4 eV per atom on average, and a compound carries its elements' errors in proportion.", "The states at the Fermi level are averaged over about 0.1 eV.", "A label such as W1 counts that element's sites, in the structure's order.", "The formation energy is relative to bcc W and bcc Mo."], "caution": "Some of these results are doubtful; see the notes after them.", "structure": {"cell": {"a": 5.243, "b": 5.474, "c": 9.34, "alpha": 72.99, "beta": 87.11, "gamma": 80}, "sites": [["W", "2i", 0.1249, 0.0004, 0.1251], ["W", "2i", 0.1254, 0.2507, 0.625], ["W", "2i", 0.1247, 0.7502, 0.6255], ["W", "2i", 0.3749, 0.501, 0.3745], ["Mo", "2i", 0.1252, 0.501, 0.1246], ["Mo", "2i", 0.3746, 0.0002, 0.375], ["Mo", "2i", 0.3747, 0.25, 0.8754], ["Mo", "2i", 0.3749, 0.7506, 0.875]], "relaxed_in": "r²SCAN", "before_relaxation": {"source": "a calculated one from the Alexandria database", "space_group": "P-1", "cell": {"a": 5.27, "b": 5.489, "c": 9.394, "alpha": 73.06, "beta": 87.11, "gamma": 80.03}, "sites": [["W", "2i", 0.1246, 0.0005, 0.1249], ["W", "2i", 0.1252, 0.2506, 0.625], ["W", "2i", 0.125, 0.75, 0.6256], ["W", "2i", 0.3752, 0.5007, 0.3745], ["Mo", "2i", 0.1255, 0.5006, 0.1247], ["Mo", "2i", 0.3743, 0.0002, 0.3748], ["Mo", "2i", 0.375, 0.2498, 0.8755], ["Mo", "2i", 0.3745, 0.7505, 0.875]]}}, "values": {"formation_energy_eV_per_atom": 0.001, "energy_above_hull_meV_per_atom": 9, "cohesive_energy_eV_per_atom": 6.8, "band_gap_eV": 0.0, "states_at_fermi_level_per_eV_per_atom": 0.44, "unenhanced_sommerfeld_coefficient_mJ_per_K2_per_mol_of_atoms": 1.04, "density_g_per_cm3": 14.72, "volume_Å3_per_atom": 15.78, "magnetic_order": "none", "formation_energy_with_spin_orbit_eV_per_atom": 0.009, "band_gap_with_spin_orbit_eV": 0.0, "states_at_fermi_level_with_spin_orbit_per_eV_per_atom": 0.43, "dimensions_of_bonding": 3, "is_polar": false, "nearest_neighbours_Å": {"Mo–Mo": 2.73, "W–Mo": 2.73}, "neighbours": {"W1": "10 Mo (6 at 2.73 to 2.74 and 4 at 3.15 to 3.16 Å) and 4 W (2 at 2.74, 1 at 3.15 and 1 at 3.16 Å)", "W2": "6 Mo (1 at 2.73, 1 at 2.74 and 4 at 3.16 Å) and 8 W (6 at 2.73 to 2.74 and 2 at 3.15 to 3.16 Å)", "W3 and W4": "6 Mo (4 at 2.73 to 2.74 and 2 at 3.16 to 3.17 Å) and 8 W (4 at 2.73 to 2.74 and 4 at 3.15 to 3.17 Å)", "Mo1 and Mo3": "8 Mo (4 at 2.73 to 2.74 and 4 at 3.16 to 3.17 Å) and 6 W (4 at 2.73 to 2.74 and 2 at 3.15 to 3.16 Å)", "Mo2": "10 W (6 at 2.73 to 2.74 and 4 at 3.16 to 3.17 Å) and 4 Mo (2 at 2.74 and 2 at 3.16 Å)", "Mo4": "8 Mo (6 at 2.73 to 2.74 and 2 at 3.16 to 3.17 Å) and 6 W (1 at 2.73, 1 at 2.74 and 4 at 3.16 Å)"}, "lowest_mixture_of_other_formulas": [{"formula": "WMo3", "space_group": "Fm-3m", "share_of_atoms": 0.6, "formation_energy_eV_per_atom": -0.002, "structure_is_from": "OQMD"}, {"formula": "W7Mo", "space_group": "R-3m", "share_of_atoms": 0.4, "formation_energy_eV_per_atom": -0.003, "structure_is_from": "Alexandria"}], "energy_above_that_mixture_meV_per_atom": 3}, "notes_on_the_results": {"notes": ["The crystal lies 9 meV per atom above another structure of this formula, one from OQMD in space group Pm-3m. That structure has a formation energy of −0.008 eV per atom and 15.8 Å³ per atom, and is listed with 2 atoms in its primitive cell. On its own mesh of k-points, that structure's gap is zero in r²SCAN.", "No lower state came from starting with parallel spins."]}, "run_times": {"relaxation_and_ground_state": ["The learned potential PET-MAD, first guess at the structure, which DFT may not use (16 atoms): 15 s on 4 vCPUs (AMD EPYC).", "r²SCAN single point, 5 runs (16 atoms): from 11 s (48 k-points, spin-polarised) to 28 s (420 k-points) on 16 vCPUs (AMD EPYC), summing to 86 s.", "r²SCAN relaxation, 2 runs (16 atoms): 29 s (180 k-points, 5 steps) and 46 s (420 k-points, 4 steps) on 16 vCPUs (AMD EPYC).", "r²SCAN single point with band energies (16 atoms, 216 k-points, bands at 506 k-points): 38 s on 16 vCPUs (AMD EPYC).", "r²SCAN single point with density of states (16 atoms, 90 k-points, 720-point k-mesh for the density of states): 18 s on 16 vCPUs (AMD EPYC).", "r²SCAN+SOC single point with density of states (16 atoms, 90 k-points, 720-point k-mesh for the density of states): 2.0 min on 16 vCPUs (AMD EPYC).", "Together these used 91 vCPU-minutes."]}}